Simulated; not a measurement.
{"formula": "Bi2SeCl", "space_group": "R-3m", "property": "relaxed structure and formation energy", "method": {"name": "r²SCAN+rVV10", "program": "dft", "known_error": "On layered crystals in our tests, it missed measured formation enthalpies by 0.08 eV per atom and volumes by 1.9% on average. Its competing phases and elements may have used any of our builds. Put on one zero, their energies agreed within 0.13 meV per atom in nine of ten, but about one magnetic run in fifty ended in another state."}, "notes": ["The values with spin–orbit coupling rest on a further run, with no atom moved. All the others leave it out. In our tests on four compounds of Pb, formation energies lay 0.12 eV per atom below measured enthalpies on average without the coupling, and 0.03 below with it.", "The hull is built from a list of measured and predicted phases of these elements, in the same method. Most of those were relaxed by a learned potential and then loosely by DFT, which in a few left the potential's cell as it was.", "Without spin–orbit coupling, which lowers free atoms of Tl, Pb, Bi and Po, the cohesive energy is too high.", "A label such as Bi1 counts that element's sites, in the structure's order.", "The formation energy is relative to rhombohedral Bi, trigonal Se and Cl₂ molecules.", "Our list of phases has no other structure of this formula, so none was compared."], "caution": "Some of these results are doubtful; see the notes after them.", "structure": {"cell": {"a": 4.183, "c": 50.245}, "sites": [["Bi", "6c", 0, 0, 0.0583], ["Bi", "6c", 0, 0, 0.1844], ["Se", "6c", 0, 0, 0.305], ["Cl", "6c", 0, 0, 0.4255]], "relaxed_in": "r²SCAN+rVV10", "before_relaxation": {"source": "a calculated one, made by putting other elements into a structure from the Materials Project or the Crystallography Open Database and relaxing it with the learned potential PET-OMat", "space_group": "R-3m", "cell": {"a": 4.209, "c": 57.317}, "sites": [["Bi", "6c", 0, 0, 0.0598], ["Bi", "6c", 0, 0, 0.1824], ["Se", "6c", 0, 0, 0.3004], ["Cl", "6c", 0, 0, 0.4231]]}}, "values": {"formation_energy_eV_per_atom": -0.575, "energy_above_hull_meV_per_atom": 40, "cohesive_energy_eV_per_atom": 2.85, "band_gap_eV": 0.0, "states_at_fermi_level_per_eV_per_atom": 0.11, "unenhanced_sommerfeld_coefficient_mJ_per_K2_per_mol_of_atoms": 0.25, "density_g_per_cm3": 6.97, "volume_Å3_per_atom": 31.73, "magnetic_order": "none", "formation_energy_with_spin_orbit_eV_per_atom": -0.523, "band_gap_with_spin_orbit_eV": 0.0, "states_at_fermi_level_with_spin_orbit_per_eV_per_atom": 0.11, "dimensions_of_bonding": 2, "is_polar": false, "nearest_neighbours_Å": {"Bi–Se": 2.85, "Bi–Cl": 2.95, "Bi–Bi": 3.0}, "neighbours": {"Bi1": "3 Se at 2.85 Å and 3 Cl at 2.95 Å", "Bi2": "3 Bi at 3.00 Å [trigonal pyramid]", "Se": "3 Bi at 2.85 Å", "Cl": "3 Bi at 2.95 Å"}, "lowest_mixture_of_other_formulas": [{"formula": "BiSeCl", "space_group": "Pnma", "share_of_atoms": 0.75, "formation_energy_eV_per_atom": -0.82, "structure_is_from": "the Materials Project"}, {"formula": "Bi", "share_of_atoms": 0.25}], "energy_above_that_mixture_meV_per_atom": 40}, "notes_on_the_results": {"notes": ["DFT reaches this structure both by itself and after a learned potential has taken the relaxation's first steps. No distortion of lower symmetry was looked for, except any that an order of spins or orbitals brings, so the crystal may be unstable against one.", "The states at the Fermi level are averaged over about 0.1 eV. Its bands overlap so little that this average may be what gives it most of them, so they and the Sommerfeld coefficient are only rough.", "Through its 3 Se and 3 Cl, Bi1 shares edges with 6 Bi.", "The strongest bonds, judged by their lengths, form layers, and the shortest contact between those is Se–Se at 3.73 Å.", "No moments survive from a start with parallel spins.", "It has no gap, as the valence and conduction bands overlap, by at least 0.11 eV.", "With spin–orbit coupling any gap is at most 0.02 eV.", "Its bands, in r²SCAN+rVV10, touch or overlap only slightly, and that functional can close a real gap."]}, "run_times": {"relaxation_and_ground_state": ["r²SCAN+rVV10 single point, 4 runs (8 atoms): from 11 s (169 k-points, spin-polarised, light settings) to 21 s (49 k-points, spin-polarised) on 4 vCPUs (Intel Xeon), summing to 58 s.", "r²SCAN+rVV10 relaxation, 5 runs (8 atoms): from 9 s (49 k-points, 2 steps) to 40 s (100 k-points, 8 steps) on 4 vCPUs, summing to 1.9 min.", "r²SCAN+rVV10 single point with band energies, 2 runs (8 atoms, 200 k-points): 14 s (bands at 111 k-points) and 14 s (bands at 316 k-points) on 16 vCPUs (Intel Xeon).", "r²SCAN+rVV10 single point with band energies, 2 runs (8 atoms, 200 k-points): 9 s (bands at 23 k-points) and 13 s (bands at 33 k-points) on 4 vCPUs.", "r²SCAN+rVV10 single point with density of states (8 atoms, 100 k-points, 800-point k-mesh for the density of states): 11 s on 16 vCPUs (Intel Xeon).", "r²SCAN+rVV10+SOC single point with density of states (8 atoms, 100 k-points, 800-point k-mesh for the density of states): 1.8 min on 16 vCPUs (Intel Xeon).", "r²SCAN+rVV10+SOC single point with band energies, 2 runs (8 atoms, 100 k-points): 7 s (bands at 11 k-points) and 44 s (with a search for the band edges over many further k-points) on 16 vCPUs (Intel Xeon).", "Together these used 66 vCPU-minutes."]}}